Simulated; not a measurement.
{"formula": "Ca2NiPd3Sb4", "space_group": "P-4m2", "property": "band gap", "method": {"name": "HSE06, without phonons or spin–orbit coupling, but for the values that name the coupling", "program": "dft", "known_error": "In our tests HSE06 closed several narrow gaps, of up to 0.3 eV, and an optical one of 0.75 eV. A zero can also be false where the real crystal has a lower symmetry."}, "structure": {"cell": {"a": 4.501, "c": 10.881}, "sites": [["Ca", "2g", 0, 0.5, 0.2311], ["Ni", "1a", 0, 0, 0], ["Pd", "1b", 0.5, 0.5, 0], ["Pd", "2g", 0, 0.5, 0.6375], ["Sb", "1c", 0.5, 0.5, 0.5], ["Sb", "1d", 0, 0, 0.5], ["Sb", "2g", 0, 0.5, 0.8766]], "relaxed_in": "r²SCAN", "starting_structure": "a calculated one from the Alexandria database"}, "values": {"band_gap_eV": 0.0, "band_gap_with_spin_orbit_eV": 0.0}, "ground_state": {"method": "r²SCAN", "program": "dft", "energy_above_hull_meV_per_atom": 72, "band_gap_eV": 0.0, "band_gap_with_spin_orbit_eV": 0.0, "magnetic_order": "none"}, "notes_on_the_results": {"notes": ["When HSE06 is made self-consistent with spin–orbit coupling, there is still no gap."]}, "run_times": {"this_property": ["HSE06 single point with band energies (10 atoms, 72 k-points, bands at 2 k-points): 20 s on 16 vCPUs (AMD EPYC).", "r²SCAN+SOC single point with band energies (10 atoms, 128 k-points, with a search for the band edges over many further k-points): 14 s on 16 vCPUs (AMD EPYC).", "HSE06+SOC single point with band energies (10 atoms, 72 k-points, bands at 1 k-point): 6.0 min on 32 vCPUs (Intel Xeon).", "Together these used 3.4 vCPU-hours."]}}